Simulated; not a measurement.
{"material": "amorphous La₂Si₂O₇", "defect": "interstitial Mg", "method": "These results are calculated by density functional theory, in the hybrid HSE06 unless a key names another functional. The film is modelled by 6 periodic cells, with no surface, which were chosen from 8 for a low energy, a wide gap and few dangling bonds. First the learned potential PET-MAD-S 1.6 quenched them from the melt at about 70 K/ps, with springs to keep hot anions from pairing. r²SCAN then aged each by keeping whichever of over 100 local disturbances lowered it, and r²SCAN+rVV10 relaxed it to zero stress. Plain r²SCAN then relaxed its atoms once more. Each site is a random hollow of a cell. The film only relaxes about the defect, and isn't melted or annealed with it, so an impurity that was there during growth may be bonded otherwise. The search can move the defect by a bond or more, and to another place at each charge. Our plane-wave PAW DFT code relaxed each charge at fixed volume and spin, first in r²SCAN (500 eV) from distorted starts and from the neighbouring charges' structures, and then in HSE06 (450 eV) from the best of those, at Γ. Spin–orbit coupling and zero-point motion are left out. Charged cells have Kumagai and Oba's correction, and vertical levels that of Gake et al., both in our own code, with the film's dielectric constants from perturbation theory in r²SCAN, at Γ in one to three of its cells.", "known_error": "In our tests, mostly on vacancies, H and main-group guests in oxides and nitrides, a site's thermodynamic level in HSE06 moved by 0.05 eV in VASP at the same structures (root mean square), by 0.2 in a cell four times as large, and by 0.2 with 60% more starts, which moved a mean of six sites by 0.1. Most hardly moved, and a few by 1 eV or more. Those starts moved HSE06's vertical levels by 0.4 eV, and formation energies in both HSE06 and r²SCAN by 0.2, apart from two sites in Si₃N₄. Where we compared them, HSE06's gaps of such cells lay from about 1.5 eV under measured ones (SiO₂ and AlN) to about 1 over (Nb₂O₅), so whether a level near an edge is in a real film's gap isn't settled.", "check_against_measurements": "In HSE06, eleven vertical levels in amorphous oxides were 0.9 eV from measured absorption, photoemission and detrapping energies (root mean square), which misses our bar of 0.6, though an absorption also has the attraction that these leave out. The error in a change was 1.2 eV, against 2.1 for predicting none. HSE06's thermodynamic levels in two silicate glasses failed against redox potentials in melts: under 80% of pairs were in order, and changes were worse than predicting none. A melt compensates each charge and these cells don't, and the errors follow the defect's charge, by about 1 eV for each unit.", "definitions": "A level is the Fermi level at which two relaxed charges are equal in energy, whatever barrier lies between them. A vertical level keeps the atoms of its first charge, and has no attraction between electron and hole. Each method's edges are its own highest filled and lowest empty levels of the same cell with nothing added. They can be tail states, and they and the film's own traps can lie on the miscoordinated atoms that a fast quench leaves. U is the level at which a charge gains an electron less that at which it loses one. It is given only at sites where every carrier is on or beside the defect, and the spin on the Mg changes in both steps with no bond between anions made or broken, so its mean needn't be the difference of the mean levels. A carrier counts as spread if under about half of it lies in a sphere of 15 atoms' volume. So small a cell can't hold a shallow, hydrogen-like state. A state with no unpaired electron is spin-restricted. Each method has its own state of each charge, which is the lowest that it found, except that one with a spread carrier has to be 0.7 eV lower to count, and one with a carrier trapped elsewhere 0.5 eV. Charges that weren't tried can be lower, as the film itself can trap further carriers. A bond is any contact within 0.45 Å of the covalent radii's sum that no third atom bridges at over 80°. Formation energies have the Fermi level at the method's own valence edge, and exchange atoms with hcp Mg. They leave out what the glass itself gained, where undoing the defect shows a gain. If the Mg held all the change, its formal valence would be the charge. An atom's spin or share is that in its Voronoi cell.", "charges_tried": ["+2", "+1", "0"], "site": "5 of 6", "place_angstrom": [3.83, 3.98, 0.74], "the_host_cells_atoms_by_number_of_bonds_in_r2scan": {"La": {"7": 4, "8": 13, "9": 3}, "O": {"2": 2, "3": 37, "4": 31}, "Si": {"4": 20}}, "structure_before_relaxing_made_from_the_r2scan_host": {"lattice_angstrom": [[11.786, 0.058, 0.11], [0.051, 11.281, -0.24], [0.107, -0.241, 11.636]], "positions_angstrom": {"La1": [4.78, 4.21, 3.66], "La2": [4.64, 8.33, 8.77], "La3": [4.33, 10.48, 3.99], "La4": [0.31, 7.92, 4.21], "La5": [5.18, 3.74, 9.41], "La6": [7.48, 11.22, 8.01], "La7": [5.59, -0.11, 11.48], "La8": [0.71, 4.44, 2.29], "La9": [8.58, 6.7, 8.09], "La10": [9.68, 0.58, 11.57], "La11": [11.52, 8.8, 8.54], "La12": [2.45, 5.19, 6.98], "La13": [11.77, 4.0, 9.86], "La14": [10.41, 7.96, 0.88], "La15": [6.3, 6.34, 0.72], "La16": [2.99, 0.35, 8.51], "La17": [12.07, 11.17, 2.31], "La18": [8.87, 5.41, 3.88], "La19": [8.49, 3.2, 6.7], "La20": [7.99, 10.57, 2.6], "O21": [4.79, 10.36, 1.65], "O22": [6.49, 4.02, 1.76], "O23": [2.78, 7.4, 10.29], "O24": [6.23, 8.9, 3.96], "O25": [8.56, 5.87, 1.37], "O26": [8.06, 9.65, 6.59], "O27": [0.55, 6.13, 5.84], "O28": [2.44, 9.76, 0.33], "O29": [11.92, 0.78, 7.49], "O30": [6.97, 8.13, 9.32], "O31": [4.5, 5.45, 10.89], "O32": [4.48, 1.74, 5.13], "O33": [2.77, 1.44, 0.52], "O34": [9.53, 3.14, 4.54], "O35": [11.97, 8.89, 2.26], "O36": [10.41, 8.49, 6.34], "O37": [2.8, 3.29, 2.46], "O38": [3.59, 2.59, 7.53], "O39": [2.21, 9.66, 9.34], "O40": [0.2, 4.15, 7.41], "O41": [1.77, 1.69, 9.85], "O42": [11.02, 6.5, 8.27], "O43": [6.56, 6.21, 3.85], "O44": [0.2, 0.73, 0.2], "O45": [4.75, 5.94, 8.18], "O46": [3.5, 8.15, 1.96], "O47": [9.35, 1.18, 7.39], "O48": [9.44, 8.17, 9.94], "O49": [12.16, 8.43, 10.85], "O50": [7.64, 8.42, 0.37], "O51": [4.57, 5.13, 5.78], "O52": [6.71, 3.13, 4.75], "O53": [9.6, 1.11, 2.65], "O54": [2.24, 4.91, 9.64], "O55": [4.41, 5.82, 2.05], "O56": [9.76, 5.34, 6.28], "O57": [11.77, 2.39, 3.24], "O58": [9.77, 10.25, 0.97], "O59": [2.67, 7.62, 7.2], "O60": [8.24, 7.52, 5.2], "O61": [10.84, 5.45, 0.23], "O62": [4.05, 9.81, 6.74], "O63": [7.81, 10.37, 10.43], "O64": [10.66, 1.94, 9.59], "O65": [0.79, 3.28, 0.23], "O66": [5.9, 7.36, 6.23], "O67": [2.18, 6.11, 0.66], "O68": [10.77, 6.39, 3.15], "O69": [6.58, 1.52, 6.77], "O70": [6.47, 0.42, 4.32], "O71": [4.89, 1.89, 2.09], "O72": [7.13, 4.95, 10.31], "O73": [6.96, 5.07, 7.14], "O74": [2.68, 8.84, 4.7], "O75": [7.47, 2.58, 9.24], "O76": [2.68, 0.6, 3.01], "O77": [1.42, 9.88, 6.72], "O78": [2.5, 3.5, 5.28], "O79": [9.9, 3.74, 2.1], "O80": [10.26, 10.76, 8.91], "O81": [7.21, 1.38, 1.05], "O82": [5.1, -0.34, 9.29], "O83": [2.03, 6.26, 3.23], "O84": [5.51, 2.39, 11.3], "O85": [0.24, 10.82, 4.57], "O86": [9.04, 3.42, 11.34], "O87": [2.29, 0.83, 6.03], "O88": [9.29, 4.47, 8.9], "O89": [9.38, 9.58, 4.1], "O90": [4.91, 8.66, 11.22], "Si91": [6.12, 2.6, 1.15], "Si92": [6.63, 7.56, 4.73], "Si93": [2.94, 5.83, 10.77], "Si94": [0.93, 11.26, 5.9], "Si95": [3.02, 6.6, 2.03], "Si96": [10.56, 0.88, 8.4], "Si97": [10.17, 2.49, 3.23], "Si98": [5.58, 5.83, 6.78], "Si99": [6.15, 1.7, 5.23], "Si100": [3.16, 2.26, 5.98], "Si101": [2.76, 8.93, 6.3], "Si102": [3.22, 1.8, 2.07], "Si103": [3.91, 9.25, 0.87], "Si104": [1.92, 8.78, 10.65], "Si105": [1.44, 1.59, 11.42], "Si106": [9.08, 8.95, 5.56], "Si107": [8.24, 3.81, 9.94], "Si108": [8.0, 8.72, 10.49], "Si109": [11.24, 5.53, 6.93], "Si110": [9.53, 4.71, 0.82], "Mg111": [3.83, 3.98, 0.74]}}, "gap_in_hse06_ev": 5.53, "gap_in_r2scan_ev": 4.51, "levels": [{"charges": "+2/+1", "above_valence_edge_in_hse06_ev": 4.2, "below_conduction_edge_in_hse06_ev": 1.33, "above_valence_edge_in_r2scan_ev": 3.54, "notes_on_hse06": ["Here a carrier lies mainly on the film's atoms beyond the defect's first neighbours at charge +1, in a trap that the film has anyway or that the defect made."]}, {"charges": "+1/0", "above_valence_edge_in_hse06_ev": 4.06, "below_conduction_edge_in_hse06_ev": 1.47, "above_valence_edge_in_r2scan_ev": 3.54, "notes_on_hse06": ["Here a carrier lies mainly on the film's atoms beyond the defect's first neighbours at charge +1, in a trap that the film has anyway or that the defect made."]}, {"charges": "+2/0", "above_valence_edge_in_hse06_ev": 4.13, "below_conduction_edge_in_hse06_ev": 1.4, "above_valence_edge_in_r2scan_ev": 3.54}], "vertical_levels": [{"from_charge": "0", "to_charge": "+1", "above_valence_edge_in_hse06_ev": 1.43, "below_conduction_edge_in_hse06_ev": 4.1}], "states_in_hse06": [{"charge": "+2", "unpaired_electrons": 0, "lowest_of_the_charges_tried_at_fermi_levels": "below 4.13 eV", "formation_energy_in_r2scan_ev": -6.61, "correction_included_in_hse06_ev": 0.71, "bonds_of_the_added_Mg": "O at 2.00, O at 2.08, O at 2.08, O at 2.08, O at 2.13 Å", "unpaired_electrons_tried_in_either_method": [0], "starts": {"HSE06": 2, "r²SCAN": 9}, "largest_force_ev_per_angstrom": 0.023, "relaxed_positions_of_atoms_that_moved_over_0.15_angstrom": {"La4": [0.47, 7.82, 4.12], "La5": [5.35, 3.71, 9.12], "La6": [7.51, 11.01, 7.95], "La9": [8.46, 6.7, 8.19], "La14": [10.47, 8.0, 0.74], "La15": [6.43, 6.3, 0.88], "O22": [6.59, 3.97, 1.93], "O23": [2.94, 7.41, 10.27], "O26": [8.37, 9.12, 6.97], "O27": [0.45, 6.03, 5.75], "O28": [2.42, 9.55, 0.46], "O31": [4.05, 4.94, 10.66], "O33": [2.93, 1.33, 0.54], "O36": [10.7, 8.51, 6.02], "O37": [2.94, 3.2, 2.36], "O39": [2.41, 9.72, 9.42], "O40": [0.03, 4.16, 7.39], "O42": [10.86, 6.58, 8.13], "O43": [6.58, 6.27, 3.67], "O44": [0.22, 1.06, 0.37], "O46": [3.99, 7.83, 1.62], "O47": [9.25, 1.1, 7.5], "O49": [12.25, 8.41, 10.73], "O51": [4.53, 5.31, 5.73], "O54": [1.78, 5.26, 9.4], "O55": [4.3, 5.38, 1.69], "O56": [9.61, 5.34, 6.26], "O59": [2.47, 7.68, 7.16], "O60": [8.4, 7.63, 4.85], "O61": [10.96, 5.29, 0.25], "O65": [1.47, 3.46, 0.15], "O66": [6.21, 7.26, 6.2], "O67": [2.1, 6.15, 0.52], "O68": [10.94, 6.2, 3.13], "O71": [5.0, 1.79, 2.17], "O73": [6.79, 4.9, 7.3], "O82": [5.2, -0.2, 9.21], "O83": [2.22, 6.26, 3.09], "O84": [5.35, 2.61, 11.51], "O89": [9.16, 10.08, 4.47], "O90": [4.9, 8.97, 11.05], "Si92": [6.74, 7.58, 4.63], "Si93": [2.71, 5.82, 10.56], "Si95": [3.11, 6.47, 1.8], "Si102": [3.33, 1.65, 2.13], "Si105": [1.6, 1.63, 11.45], "Mg111": [3.54, 3.87, 0.48]}}, {"charge": "+1", "unpaired_electrons": 1, "carriers": "some trapped elsewhere in the film", "formation_energy_in_r2scan_ev": -3.07, "correction_included_in_hse06_ev": 0.27, "bonds_of_the_added_Mg": "O at 2.01, O at 2.04, O at 2.08, O at 2.09, O at 2.13 Å", "atoms_with_most_spin": [{"atom": "La16", "spin": 0.25, "from_the_added_atom_angstrom": 4.8, "bonds": "O at 2.28, O at 2.42, O at 2.43, O at 2.58, O at 2.60, O at 2.62, O at 2.94 Å"}, {"atom": "La5", "spin": 0.23, "from_the_added_atom_angstrom": 3.4, "bonds": "O at 2.36, O at 2.38, O at 2.58, O at 2.61, O at 2.65, O at 2.67, O at 2.73 Å"}, {"atom": "La7", "spin": 0.15, "from_the_added_atom_angstrom": 4.1, "bonds": "O at 2.28, O at 2.42, O at 2.48, O at 2.52, O at 2.64, O at 2.70, O at 2.83, O at 3.04 Å"}], "other_minima": [{"uncorrected_energy_over_this_in_hse06_ev": 0.99, "unpaired_electrons": 1}], "unpaired_electrons_tried_in_either_method": [1], "starts": {"HSE06": 4, "r²SCAN": 18}, "largest_force_ev_per_angstrom": 0.019, "relaxed_positions_of_atoms_that_moved_over_0.15_angstrom": {"La4": [0.48, 7.76, 4.1], "La5": [5.32, 3.65, 9.15], "La6": [7.58, 10.92, 7.92], "La7": [5.55, 0.1, 11.28], "La9": [8.45, 6.65, 8.27], "La11": [11.57, 8.74, 8.36], "La13": [11.75, 3.83, 9.79], "La14": [10.49, 8.0, 0.72], "La15": [6.46, 6.27, 0.85], "La16": [3.2, 0.48, 8.49], "O22": [6.68, 3.95, 2.05], "O23": [2.96, 7.45, 10.27], "O25": [8.71, 5.89, 1.34], "O26": [8.43, 8.99, 7.0], "O27": [0.43, 5.98, 5.73], "O28": [2.44, 9.58, 0.46], "O29": [11.82, 0.99, 7.47], "O31": [4.06, 4.97, 10.66], "O33": [2.96, 1.33, 0.54], "O36": [10.73, 8.5, 5.93], "O37": [2.94, 3.22, 2.33], "O38": [3.52, 2.83, 7.48], "O39": [2.5, 9.79, 9.43], "O40": [0.04, 4.16, 7.41], "O41": [1.71, 1.53, 9.85], "O42": [10.84, 6.58, 8.1], "O43": [6.57, 6.26, 3.66], "O44": [0.24, 1.06, 0.42], "O45": [4.67, 6.09, 8.11], "O46": [4.03, 7.85, 1.58], "O47": [9.24, 1.12, 7.5], "O48": [9.39, 8.09, 10.09], "O49": [12.29, 8.49, 10.7], "O51": [4.52, 5.33, 5.71], "O52": [6.66, 3.13, 4.94], "O54": [1.78, 5.29, 9.41], "O55": [4.33, 5.39, 1.68], "O56": [9.6, 5.3, 6.26], "O59": [2.34, 7.74, 7.13], "O60": [8.4, 7.62, 4.8], "O61": [10.98, 5.24, 0.22], "O64": [10.56, 1.82, 9.69], "O65": [1.5, 3.45, 0.12], "O66": [6.21, 7.26, 6.18], "O67": [2.11, 6.17, 0.51], "O68": [10.95, 6.16, 3.1], "O69": [6.53, 1.44, 6.9], "O71": [5.0, 1.83, 2.25], "O73": [6.78, 4.91, 7.3], "O75": [7.42, 2.57, 9.39], "O77": [1.37, 10.08, 6.74], "O78": [2.54, 3.61, 5.15], "O80": [10.35, 10.65, 8.83], "O82": [5.34, -0.5, 9.08], "O83": [2.26, 6.27, 3.07], "O84": [5.43, 2.71, 11.62], "O85": [0.22, 11.07, 4.58], "O87": [2.24, 1.0, 6.1], "O89": [9.06, 10.1, 4.54], "O90": [4.92, 9.06, 11.04], "Si91": [6.21, 2.61, 1.33], "Si92": [6.74, 7.56, 4.62], "Si93": [2.72, 5.86, 10.55], "Si94": [0.87, 11.45, 5.93], "Si95": [3.14, 6.49, 1.78], "Si101": [2.62, 9.06, 6.28], "Si102": [3.34, 1.66, 2.14], "Si103": [4.03, 9.29, 0.8], "Si105": [1.62, 1.6, 11.44], "Si106": [9.22, 8.9, 5.58], "Si109": [11.1, 5.51, 6.87], "Mg111": [3.56, 3.87, 0.47]}}, {"charge": "0", "unpaired_electrons": 0, "carriers": "on or beside the defect", "lowest_of_the_charges_tried_at_fermi_levels": "above 4.13 eV", "formation_energy_in_r2scan_ev": 0.47, "bonds_of_the_added_Mg": "O at 2.06, O at 2.12, O at 2.20, O at 2.29, O at 2.38, Si at 2.97 Å", "other_minima": [{"uncorrected_energy_over_this_in_hse06_ev": 0.22, "unpaired_electrons": 0}, {"uncorrected_energy_over_this_in_hse06_ev": 0.69, "unpaired_electrons": 2, "carriers": "some trapped elsewhere in the film"}, {"uncorrected_energy_over_this_in_hse06_ev": 0.85, "unpaired_electrons": 0, "carriers": "some trapped elsewhere in the film"}], "unpaired_electrons_tried_in_either_method": [0, 2], "starts": {"HSE06": 4, "r²SCAN": 21}, "largest_force_ev_per_angstrom": 0.018, "relaxed_positions_of_atoms_that_moved_over_0.15_angstrom": {"La2": [4.68, 8.57, 8.74], "La4": [0.59, 7.66, 4.07], "La5": [5.35, 3.61, 8.91], "La6": [7.66, 10.79, 7.69], "La7": [5.75, 0.29, 11.09], "La8": [0.84, 4.42, 2.13], "La9": [8.47, 6.49, 8.48], "La10": [9.56, 0.5, 11.9], "La11": [11.49, 8.71, 8.34], "La12": [2.36, 5.39, 6.9], "La13": [11.83, 3.64, 9.74], "La15": [6.49, 6.21, 0.82], "La16": [3.19, 0.56, 8.56], "La17": [12.22, 11.23, 2.66], "La18": [9.04, 5.44, 3.8], "La20": [8.02, 10.75, 3.06], "O21": [4.63, 10.36, 1.82], "O22": [6.73, 3.87, 2.19], "O23": [3.0, 7.39, 10.22], "O24": [6.27, 9.03, 3.89], "O25": [8.79, 5.88, 1.3], "O26": [8.69, 8.59, 7.25], "O27": [0.37, 5.9, 5.67], "O28": [2.41, 9.51, 0.42], "O29": [11.7, 1.23, 7.66], "O31": [4.14, 4.87, 10.6], "O32": [4.34, 1.82, 5.34], "O33": [2.93, 1.24, 0.65], "O35": [11.8, 9.0, 2.4], "O36": [10.83, 8.56, 5.79], "O37": [2.99, 3.24, 2.24], "O38": [3.37, 3.0, 7.49], "O39": [2.5, 9.71, 9.38], "O40": [0.03, 4.11, 7.39], "O41": [1.53, 1.22, 9.95], "O42": [10.87, 6.51, 8.14], "O43": [6.68, 6.34, 3.58], "O44": [0.2, 0.96, 0.63], "O45": [4.66, 6.27, 8.0], "O46": [4.13, 7.81, 1.33], "O47": [9.11, 1.27, 7.67], "O48": [9.38, 8.05, 10.22], "O49": [12.28, 8.43, 10.68], "O50": [7.37, 8.32, 0.39], "O51": [4.52, 5.42, 5.65], "O52": [6.61, 3.14, 4.99], "O53": [9.77, 1.11, 2.82], "O54": [1.83, 5.2, 9.38], "O55": [4.44, 5.39, 1.67], "O56": [9.57, 5.34, 6.28], "O57": [11.9, 2.56, 3.34], "O58": [9.48, 10.1, 1.25], "O59": [2.04, 7.84, 6.92], "O60": [8.48, 7.76, 4.7], "O61": [11.03, 5.11, 0.13], "O62": [3.84, 9.88, 6.69], "O64": [10.46, 1.67, 9.94], "O65": [1.5, 3.3, 0.03], "O66": [6.2, 7.4, 6.04], "O67": [2.18, 6.09, 0.45], "O68": [11.01, 6.22, 2.96], "O69": [6.36, 1.78, 7.16], "O70": [6.39, 0.43, 4.86], "O71": [4.99, 1.77, 2.55], "O73": [6.8, 5.06, 7.2], "O74": [2.38, 9.28, 4.64], "O75": [7.27, 2.35, 9.76], "O76": [2.63, 0.68, 3.24], "O77": [1.22, 10.28, 6.83], "O78": [2.51, 3.72, 5.11], "O80": [10.23, 10.59, 8.63], "O81": [7.25, 1.25, 1.33], "O82": [5.47, -0.48, 8.9], "O83": [2.36, 6.32, 2.98], "O84": [4.33, 1.97, 10.06], "O85": [-0.09, 11.43, 4.76], "O86": [8.98, 3.32, 11.53], "O87": [2.08, 1.17, 6.19], "O88": [9.22, 4.1, 8.97], "O89": [8.74, 10.28, 5.27], "O90": [4.9, 9.33, 11.0], "Si91": [6.17, 2.54, 1.45], "Si92": [6.8, 7.66, 4.51], "Si93": [2.81, 5.77, 10.5], "Si94": [0.69, 11.68, 6.09], "Si95": [3.26, 6.47, 1.66], "Si96": [10.39, 0.86, 8.57], "Si97": [10.31, 2.53, 3.32], "Si98": [5.58, 6.01, 6.69], "Si99": [5.98, 1.8, 5.59], "Si100": [2.99, 2.51, 5.99], "Si101": [2.42, 9.25, 6.25], "Si102": [3.36, 1.67, 2.22], "Si103": [4.03, 9.35, 0.75], "Si104": [2.05, 8.75, 10.58], "Si105": [1.56, 1.42, 11.54], "Si106": [9.26, 8.83, 5.75], "Si107": [8.18, 3.61, 10.12], "Si109": [11.08, 5.47, 6.88], "Si110": [9.68, 4.63, 0.82], "Mg111": [3.7, 3.42, 0.08]}}]}